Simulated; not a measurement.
{"formula": "CaMgGe", "space_group": "Pnma", "property": "point defect", "of": {"defect": "Ca vacancy"}, "method": {"name": "r²SCAN supercell at one k-point, searched from several starting structures in PBEsol, corrected for its size, and set against HSE06's band edges", "program": "VASP 6.6.1, with our DFT code for the band edges and the permittivity, and pydefect 0.10.1 for the correction", "known_error": "This sort of defect wasn't checked systematically, but donors' levels deeper than 0.1 eV were 0.4 eV from measured ones on average, and anion vacancies' 0.6 eV; formation energies were 0.5 eV off for Schottky and Frenkel pairs, nearly all in halides, and a like calculation of neutral oxygen vacancies was 0.8 eV off."}, "notes": ["Charges from +2 to −2 were calculated, in a supercell of 48 atoms whose images lie 11.2 Å apart. There, at one mean-value k-point, away from Γ, VASP relaxed 21 defect structures with PBEsol, and then, with r²SCAN, the best at each charge that the defect held. A relaxation stops, often at its first step in the second functional, once it is predicted to gain under 4 meV more in the first or 8 meV in the second, and that gain is counted. One that runs out of steps may have up to 50 meV left. The size correction (after Kumagai and Oba) uses a static permittivity of 24 to 28 by axis, from our DFT code's perturbation theory with r²SCAN. That functional gives this crystal a direct gap of only 0.28 eV, so the permittivity is a rough one, from a coarse k-mesh that avoids the points of high symmetry.", "At a charge of 0 or above, the vacancy's holes can bond the anions around it in many ways. So further starting structures brought those anions together, or moved one towards the empty site. The most promising new structures, if any, were also relaxed in r²SCAN, and count where it finds them clearly lower. A still lower one isn't ruled out."], "caution": "Some of these results are doubtful; see the notes after them.", "values": {"host_band_gap_eV": 0.29, "stable_charges": [0, -1, -2], "transition_levels": [{"charges": "0/-1", "above_valence_band_eV": 0.01, "below_conduction_band_eV": 0.28, "kind": "shallow acceptor"}, {"charges": "-1/-2", "above_valence_band_eV": 0.02, "below_conduction_band_eV": 0.27, "kind": "shallow acceptor"}], "formation_energy_with_fermi_level_at_valence_band_top_eV": {"0": 1.14, "-1": 1.14, "-2": 1.17}, "formation_energy_with_fermi_level_in_mid_gap_eV": 0.88, "growth_for_these_energies": {"favours_the_defect": "most", "chemical_potentials_from_elements_at_0_K_eV": {"Ca": -1.38}, "in_equilibrium_with": ["solid CaGe₂ from the Materials Project", "solid Mg₂Ge from the Materials Project"]}, "opposite_growth": {"chemical_potentials_from_elements_at_0_K_eV": {"Ca": -0.26}, "in_equilibrium_with": ["solid Ca₂Ge from the Materials Project", "solid CaMg₂ from the Materials Project"], "adds_to_formation_energy_eV": 1.12}}, "structure": {"cell": {"a": 7.5, "b": 4.439, "c": 8.33}, "sites": [["Ca", "4c", 0.0197, 0.25, 0.1805], ["Mg", "4c", 0.1428, 0.25, 0.5634], ["Ge", "4c", 0.2691, 0.25, 0.8856]], "relaxed_in": "r²SCAN", "starting_structure": "a calculated one from the Materials Project"}, "ground_state": {"method": "r²SCAN", "program": "our DFT code", "energy_above_hull_meV_per_atom": 0, "magnetic_order": "none"}, "notes_on_the_results": {"notes": ["Aligned by the mean electrostatic potential, HSE06's valence-band top lies 0.08 eV below r²SCAN's, and its conduction-band bottom 0.02 eV above r²SCAN's, whose gap is 0.19 eV with the supercell's settings. Unless it is said below, a deep level stays put while those edges move, so its depth changes by that edge's shift.", "The level (0/−1) is shallow: no deeper state of its hole was found by a search that began in PBEsol, and a hydrogen-like model with a calculated band mass of 0.3 free-electron masses binds it by under 0.01 eV. The level (−1/−2) is shallow: no deeper state of its hole was found by a search that began in PBEsol, and a hydrogen-like model with a calculated band mass of 0.3 free-electron masses binds it by roughly 0.024 eV.", "At a charge of −2, its 5 nearest Ge (at first 3.09 to 3.22 Å away) move about 0.1 Å outwards, its 6 nearest Mg (at first 3.31 to 3.50 Å away) move about 0.15 Å inwards, and its 2 nearest Ca (at first 3.75 Å away) move about 0.15 Å inwards.", "With the Fermi level at the valence-band top, the formation energy is 3.88 eV at a charge of +2. By these runs that charge is never stable, and in a larger cell the defect may not keep it.", "The remaining notes are on the crystal's structure and ground state.", "Learned potentials relaxed some other structures of this formula and put them higher, and DFT didn't calculate them, so one may still be lower.", "In r²SCAN, a gap as narrow as this crystal's is often half the real one, or less."]}, "run_times": {"this_property": ["Our DFT code, r²SCAN single point (12 atoms, 45 k-points): 7 s on 4 vCPUs (AMD EPYC).", "Our DFT code, HSE06 single point with band energies, 2 runs (12 atoms, 54 k-points, bands at 4 k-points): 96 s to 2.0 min each on 16 vCPUs (AMD EPYC).", "Our DFT code, r²SCAN single point with band energies (12 atoms, 72 k-points, bands at 4 k-points): 12 s on 4 vCPUs (AMD EPYC).", "Our DFT code, r²SCAN DFPT permittivity and Born charges with their ground state (12 atoms, 45 k-points): 3.3 min on 16 vCPUs (AMD EPYC).", "Our DFT code, r²SCAN DFPT Γ-point phonons with their ground state (12 atoms, 45 k-points): 9.2 min on 16 vCPUs (AMD EPYC).", "pydefect, finite-size charge corrections, 14 runs: 1 to 3 s each on 4 vCPUs (AMD EPYC), summing to 31 s.", "Its runs, timed or not, include those on the perfect crystal, and any on an element, but not those behind its hull of competing phases."]}}